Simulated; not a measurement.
{"step": "RhCl(PF3)2* → Rh(PF3)2* + Cl*", "covered_by": "O*, 16 in the cell, or 10.2 a nm²", "face": "Rh(111)", "about": "Part of a network of reactions for the thermal atomic layer deposition of Rh on itself. The slab was cut from the crystal at rev-vdW-DF2's lattice (a = 3.811 Å), and is 6.6 Å thick, with its lowest 50% of atoms held. In rev-vdW-DF2's tests of this slab with Cl, CO and an adatom, a finer k-mesh than the energies' moved an energy of adsorption by up to 0.01 eV (0.6%), a wider cell (where the site was the same) by 0.04 eV (2.1%), and more held layers by 0.06 eV (3.0%), where the percentages are of those energies' mean size. The clean slab has no moment in rev-vdW-DF2, but r²SCAN+rVV10 has a magnetic state that is 3 meV an atom lower, which isn't used.", "method": "Plane-wave PAW DFT in our DFT code. rev-vdW-DF2 made the structures and vibrations, from starts that learned potentials proposed, and r²SCAN+rVV10, optB88-vdW and RPBE are single points on those structures. optB88-vdW is close kin to rev-vdW-DF2, so their agreement shows little. RPBE has no dispersion, so it binds large fragments too weakly, to the slab and to each other. A star marks what is adsorbed. Energies are electronic, with no zero-point energy unless they say so. PET-MAD ran with D3 dispersion. The slab is Rh100, with its lowest 50 atoms held, in a cell of 1.57 nm² by 25 Å, with a dipole correction. Its k-mesh is 2×2 shifted for structures and 3×3 for energies, which are extrapolated from a Gaussian smearing of 0.2 eV. Each energy had a search for lower electronic states. rev-vdW-DF2's also tested for a magnet, and the other methods have spin only where it found one. In a bond or a structure the slab's atoms are marked (s) and the layer's (l), and z is from the slab's highest atom under the layer alone. Atoms count as bonded within 1.22 times the sum of their covalent radii plus 0.1 Å, and hollows of different stacking aren't told apart. Wavenumbers are with the slab held still, so by the reduced mass the stretch of a bond to one of its atoms is too low, by up to about half where that atom is much the lighter. The layer is held still too, so the stretch of a heavy atom's bond to one of its light atoms can be several times too low. The layer's copies are spectators, and whatever the equation names is added to them. Every structure has that same count, which stay whole on the slab but are arranged anew, and its energy is taken against the layer alone, as its own search arranged it, which needn't be the lowest way. What is added can squeeze the spectators into the rest of a small cell, which can cost more than on a wide face at this coverage. Only a metal atom that is added, bare or in a complex, may bond to spectators, and not if one of its ligands is their like. Any other bond to one counts as another species, and so as another step. Whether such a layer would form, or last at a process's temperature, isn't tested here. Each reactant and product is at its lowest found, in a cell of its own with the whole layer. But RhCl(PF3)2* was sought by landing the free molecule, so a lower form may lie behind a barrier. A path may pass through such a form, and the values still count from the given one.", "the_layer_alone_in_rev-vdW-DF2": {"copies_by_their_bonds": {"O to 3 Rh": 16}}, "search": "The learned potential PET-MAD began 18 scans and 40 guesses with the bonds half made, tried tops in 64 further arrangements of the spectators, and refined the lowest. DFT tried 3 of its lowest paths, and a lower one may exist. Moves between sites, of the spectators too, are taken to be faster than the step.", "known_errors": ["Against 15 barriers of small molecules on Ru, Rh, Ir and NiAl, derived from measurements (three are those of functionals that match molecular beams, one of them RPBE), the mean absolute error was 0.41 eV (46% of the mean size) in rev-vdW-DF2, 0.50 (55%) in r²SCAN+rVV10, 0.35 (39%) in optB88-vdW and 0.16 (18%) in RPBE. On average rev-vdW-DF2 put the 7 from the gas 0.56 eV (77%) too low, the 5 splittings on the surface 0.29 eV (31%) too low and the 3 recombinations 0.28 eV (22%) too high. In rev-vdW-DF2, 29 differences between them of over 0.2 eV (0.87 on average) were 58% off, and 86% had the right sign. So rev-vdW-DF2 missed our pass mark (0.2 eV and 25%, with differences under 50% off and 85% right in sign). RPBE met it. Trends between faces are barely tested. No measured case had a halogen, a precursor or a large ligand, or was on Mo or a silicide.", "In all 26 whole reactions that were checked against tabulated enthalpies (of metal halides, carbonyls and RuO₄), all four methods put the way from the gaseous precursor to the film too far uphill, by a mean 1.6 to 1.9 eV a molecule (47% to 57% of the mean size). Their spread doesn't show this error, and how it's shared among the steps is unknown.", "That check is of clean faces. Among spectators only two values were checked, water's binding among O on Ru and CO's barrier to burning among O on Rh (with 0.44 of a layer, against the measured 0.5), and the mean absolute error was 0.18 eV (20% of the mean size) in rev-vdW-DF2, 0.33 (37%) in r²SCAN+rVV10, 0.18 (21%) in optB88-vdW and 0.27 (30%) in RPBE. These are too few for a pass.", "A lower arrangement may exist. A fragment that is no step's reactant has seldom had such a start.", "Of 161 random states and tops on covered faces, a search twice as long from another seed found one lower by over 0.1 eV for 29 (18%), by 1.12 eV at most, and only a higher one for 25. It found one for 1 of the 2 that had none.", "In 14 random cases with no spin in the narrower cells, VASP's r²SCAN+rVV10 gave the saddles' heights over their two ends within 0.008 eV of this program's on average (1.0% of their mean size), and 0.04 eV at worst."], "outcome": "The top is a saddle that was converged on DFT's forces, with a negative curvature along its mode. DFT relaxations from its two sides gave the structures before and after it. Those could stop at 0.05 eV/Å, so either may be a shelf and no true minimum.", "top_above_the_reactants_eV": {"covered": {"rev-vdW-DF2": 0.81, "r²SCAN+rVV10": 0.8, "optB88-vdW": 0.83, "RPBE": 0.7, "range": "0.13 eV, 17% of their mean size (0.03 eV without RPBE)"}, "clean": {"rev-vdW-DF2": 0.07, "r²SCAN+rVV10": 0.2, "optB88-vdW": 0.06, "RPBE": -0.13}}, "top_above_the_free_molecule_eV": {"covered": {"rev-vdW-DF2": -1.5, "r²SCAN+rVV10": -2.12, "optB88-vdW": -1.59, "RPBE": 0.58, "range": "2.70 eV, 187% of their mean size (0.62 eV without RPBE)", "signs": "differ, but only by RPBE's"}, "clean": {"rev-vdW-DF2": -3.25, "r²SCAN+rVV10": -3.66, "optB88-vdW": -3.34, "RPBE": -1.61}}, "rise_of_the_top_from_the_clean_face_eV": {"rev-vdW-DF2": 1.75, "r²SCAN+rVV10": 1.54, "optB88-vdW": 1.75, "RPBE": 2.19, "range": "0.65 eV, 36% of their mean size (0.21 eV without RPBE)", "signs": "agree"}, "entrance": "PET-MAD pressed the molecule through the layer onto the slab and lifted it off in several ways, and DFT relaxed only the highest point of the lowest one or two, with the height of its centre held and springs that keep its bonds from stretching far, which can raise it. A point whose layer then moved by over 0.8 Å is passed over, so the easiest way in may be lower. It lay 3.5 Å from the slab, and at 0.06 eV against the free molecule in rev-vdW-DF2. So no clear barrier over the gas was seen, but the potential may hide one further in.", "rates": {"about": "By transition-state theory, at kT/h over the highest in free energy of the top and the two sides, with no tunnelling, diffusion or count of equivalent paths. Where two fragments meet, a constant is per site, and is to be multiplied by both coverages. The adsorbate's atoms vibrate harmonically on a rigid slab, with imaginary modes and those under 50 cm⁻¹ raised to that, which understates the entropy of what is loosely bound. They leave out the layer's own vibrations and the entropy of its arrangements. The products apart have no energy here, so no rise to them is counted.", "°C": [200, 300, 400], "forward": {"rev-vdW-DF2_zero_point_change_to_the_top_eV": -0.02, "rev-vdW-DF2_prefactor_over_the_top_at_300_°C_per_s": "1.1e+13", "log10_rate_constant_per_s": {"rev-vdW-DF2": [4.6, 6.1, 7.1], "r²SCAN+rVV10": [4.7, 6.2, 7.2], "optB88-vdW": [4.4, 5.9, 7.0], "RPBE": [5.8, 7.1, 8.0], "range": [1.4, 1.2, 1.0], "range_without_RPBE": [0.3, 0.3, 0.2]}}, "from_the_gas": {"about": "Of an ideal gas that is trapped at every collision, and then either leaves or takes this step, on 15 sites a nm². It assumes a free way to where the path begins, which may be a ready hole in the layer, so the real chance may be orders of magnitude lower.", "collisions_per_site_and_s_at_10_Pa": [4600.0, 4100.0, 3800.0], "log10_chance_per_collision_if_the_way_in_is_free": {"rev-vdW-DF2": [0.0, 0.0, 0.0], "r²SCAN+rVV10": [0.0, 0.0, 0.0], "optB88-vdW": [0.0, 0.0, 0.0], "RPBE": [-12.7, -11.4, -10.5], "range": [12.7, 11.4, 10.5], "range_without_RPBE": [0.0, 0.0, 0.0]}}}, "in_rev-vdW-DF2": {"apart": {"RhCl(PF3)2*": "Rh to 3 Rh; Cl to 1 Rh"}, "along_the_path": {"before": {"eV_against_the_top_on_the_structures_mesh": -0.27, "parting_Rh1–Cl2_Å": 2.47, "bonded": "Rh to 3 Rh; Cl to 2 Rh"}, "top": {"eV_against_the_top_on_the_structures_mesh": 0.0, "parting_Rh1–Cl2_Å": 3.5, "bonded": "Rh to 3 Rh; Cl to 2 Rh"}, "after": {"eV_against_the_top_on_the_structures_mesh": -0.15, "parting_Rh1–Cl2_Å": 4.15, "bonded": "Rh to 3 Rh; Cl to 2 Rh; Rh to a spectator's O"}}, "at_the_top": {"bonds_to_the_slab_Å": {"Rh1–Rh(s)": [2.62, 2.69, 3.05], "Cl2–Rh(s)": [2.37, 2.51]}, "own_bonds_Å": {"Rh1–P4": 2.16, "F3–P4": 1.56, "P4–F5": 1.57, "P4–F6": 1.57, "Rh1–P8": 2.17, "F7–P8": 1.57, "P8–F9": 1.57, "P8–F10": 1.56}, "bader_charge_e": 0.12, "bader_charges_e": {"Rh1": 0.05, "Cl2": -0.34, "F3": -0.78, "P4": 2.55, "F5": -0.78, "F6": -0.78, "F7": -0.79, "P8": 2.54, "F9": -0.78, "F10": -0.78}, "work_function_eV": {"the_layer_alone": 6.56, "with_it": 6.16}, "wavenumbers_cm-1": "39i 22 28 42 50 56 71 76 92 116 121 169 183 198 200 243 264 289 347 352 359 373 489 506 808 848 855 857 872 883", "to_the_nearest_spectators_Å": ["Rh1–O(l) 2.72", "F3–O(l) 2.76", "Rh1–O(l) 2.98"], "structure_Å": "Rh1 0.00 0.00 2.08; Cl2 0.83 3.40 1.85; F3 -2.25 1.98 3.20; P4 -1.21 0.90 3.62; F5 -0.51 1.69 4.79; F6 -2.15 -0.03 4.48; F7 0.99 -0.77 5.07; P8 1.47 -0.54 3.58; F9 2.61 0.50 3.87; F10 2.33 -1.84 3.43; Rh(s) 0.12 -2.08 -0.14; Rh(s) -1.19 0.29 -0.24; Rh(s) 1.40 0.24 -0.21; Rh(s) 0.14 2.52 -0.24; Rh(s) 1.48 4.77 -0.14; O(l) -2.49 -0.42 1.06; O(l) -3.93 1.79 1.01; O(l) 2.75 -0.47 1.04"}}, "notes": ["Where a top lies below the reactants or the products, the barrier is only the rise to the higher of those."], "doubts": ["Some of these results are doubtful; see the notes after them."], "notes_on_the_results": {"doubts": ["On PET-MAD 12 of 64 starts of RhCl(PF3)2* on the clean face broke up, so it may split as it lands. Its state is only the lowest that stayed whole."]}, "run_times": ["a search for a fragment's layers with the learned potential PET-MAD (133 atoms): 1,316 s on 16 vCPUs (AMD EPYC).", "anneals by molecular dynamics, and relaxations with a learned potential, and not DFT (116 atoms): 147 s on one shared H100.", "relaxations with a learned potential, and not DFT (116 atoms): 1 s on one shared H100.", "rev-vdW-DF2 relaxation of a slab in our DFT code, 4 runs (116 atoms): 80 to 96 s each on 16 vCPUs (AMD EPYC).", "rev-vdW-DF2 single point on a slab in our DFT code, with a search for lower electronic states, 4 runs (116 to 126 atoms): 46 to 1,189 s each on 16 vCPUs (AMD EPYC).", "a search for a fragment's poses with the learned potential PET-MAD (110 atoms): 782 s on 16 vCPUs (AMD EPYC).", "a search for a step's saddles with the learned potential PET-MAD, 2 runs (110 to 126 atoms): 1,114 to 2,588 s each on 16 vCPUs (AMD EPYC, Intel Xeon).", "a search for a fragment's poses among spectators with the learned potential PET-MAD (126 atoms): 2,231 s on 16 vCPUs (Intel Xeon).", "rev-vdW-DF2 search for a saddle and its ends in our DFT code, with the learned potential PET-MAD choosing the steps (126 atoms): 1,931 s on 16 vCPUs (AMD EPYC).", "r²SCAN+rVV10 single point on a slab in our DFT code, with a search for lower electronic states, 2 runs (116 to 126 atoms): 272 to 457 s each on 16 vCPUs (AMD EPYC).", "optB88-vdW single point on a slab in our DFT code, with a search for lower electronic states, 2 runs (116 to 126 atoms): 91 to 266 s each on 16 vCPUs (AMD EPYC, Intel Xeon).", "RPBE single point on a slab in our DFT code, with a search for lower electronic states, 2 runs (116 to 126 atoms): 90 to 111 s each on 16 vCPUs (AMD EPYC, Intel Xeon).", "rev-vdW-DF2 force constants of an adsorbate by finite differences in our DFT code, 2 runs (126 atoms): 2,072 to 3,384 s each on 16 vCPUs (Intel Xeon)."]}